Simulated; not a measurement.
{"formula": "BaPt2SnSb", "space_group": "P4/nmm", "property": "electric field gradients and quadrupole couplings", "method": {"name": "r²SCAN", "program": "dft", "known_error": "In our tests on 74 crystals, 83 quadrupole couplings of various elements lay typically 10% from the measured ones, and within 25% four times in five, though small ones can be far off."}, "notes": ["Spin–orbit coupling is left out, which can move the gradients at and beside Pt, Sn and Sb. In our tests it moved some heavy elements' by next to nothing, and Bi's in Bi₂Se₃ by over half."], "caution": "Some of these results are doubtful; see the notes after them.", "values": {"sites": null}, "structure": {"origin_choice": 2, "cell": {"a": 4.741, "c": 10.747}, "sites": [["Ba", "2c", 0.25, 0.25, 0.2453], ["Pt", "2a", 0.75, 0.25, 0], ["Pt", "2c", 0.25, 0.25, 0.6246], ["Sn", "2b", 0.75, 0.25, 0.5], ["Sb", "2c", 0.25, 0.25, 0.8766]], "relaxed_in": "r²SCAN", "starting_structure": "a calculated one from the Open Quantum Materials Database"}, "ground_state": {"method": "r²SCAN", "program": "dft", "energy_above_hull_meV_per_atom": 13, "magnetic_order": "none"}, "notes_on_the_results": {"notes": ["The gradients are for atoms at rest. Vzz is the tensor's principal value of largest size, in 10²¹ V/m², and η its asymmetry. A site's number counts its element's sites in the structure's order. None is given as a value, since a gradient at Pt didn't settle.", "At Pt1, Vzz = +5.27 along c and η = 0.", "The gradient at Pt2 didn't settle, since its Vzz of about −1.22 changes by 0.41 on a coarser mesh of k-points.", "By Löwdin's projections, Pt1's d orbitals hold 9.14 electrons, and dxy + dx²−y² − (dxz + dyz)/2 − dz² is −0.01, with z along the axis of Vzz. These counts move charge from anions to cations, so they compare only between sites with like neighbours, and to about 0.03 electron. A positive imbalance makes Vzz more positive, but uneven p orbitals, which aren't counted, often outweigh it.", "Vzz at other sites: Ba +1.81, Sn −11.0, Sb +3.07.", "At another element's site that isn't called unsure, a coarser mesh of k-points may change the gradient by up to a quarter, or by 0.04 × 10²¹ V/m² where it is small.", "The remaining notes are on the crystal's structure and ground state.", "Another structure of this formula, one from OQMD in space group P2_1/m, lies 10 meV per atom below the crystal."]}, "run_times": {"this_property": ["r²SCAN single point with electric field gradients, 2 runs (10 atoms, 800 eV cutoff): 45 s (768 k-points) and 89 s (1,620 k-points) on 16 vCPUs (Intel Xeon).", "r²SCAN single point (10 atoms, 384 k-points): 51 s on 4 vCPUs (Intel Xeon).", "Together these used 39 vCPU-minutes."]}}